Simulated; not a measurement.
{"formula": "Ca2LaCo4Ga2", "space_group": "C2/m", "property": "relaxed structure and formation energy", "method": {"name": "r²SCAN", "program": "dft", "known_error": "On magnetic metals in our tests, it missed measured formation enthalpies by 0.08 eV per atom and volumes by 2% on average. Its competing phases and elements may have used any of our builds. Put on one zero, their energies agreed within 0.13 meV per atom in nine of ten, but about one magnetic run in fifty ended in another state."}, "notes": ["A learned potential took the relaxation's first steps, and DFT finished it. No distortion of lower symmetry was looked for, except any that an order of spins or orbitals brings, so the crystal may be unstable against one.", "The hull is built from a list of measured and predicted phases of these elements, in the same method. Most of those were relaxed by a learned potential and then loosely by DFT, which in a few left the potential's cell as it was.", "In our tests the cohesive energies of 22 transition metals missed by 0.4 eV per atom on average, and a compound carries its elements' errors in proportion.", "The states at the Fermi level are averaged over about 0.1 eV.", "A label such as Co1 counts that element's sites, in the structure's order.", "Our list of phases has no other structure of this formula, so none was compared.", "r²SCAN puts the magnetic metals Cr, Fe and Co too low in energy beside many of their compounds, so one that has been made can seem unstable, most of all where that element is among its competing phases. In our tests, the formation energies of CoSb, Co₂P, Zr₂Co, HfCo₂, FeGe, FeSi and Cr₃Si lay about 0.1 to 0.2 eV per atom above measured ones, but those of Pt's alloys with Cr or Fe (CrPt₃, FePt, FePt₃ and Fe₃Pt) lay about as far below.", "r²SCAN can give a metal moments that are too large, or that the real one lacks, and can choose the wrong order."], "structure": {"cell": {"a": 10.516, "b": 4.245, "c": 8.034, "beta": 104.36}, "sites": [["Ca", "4i", 0.3692, 0, 0.6133], ["La", "2a", 0, 0, 0], ["Co", "4i", 0.0787, 0, 0.6378], ["Co", "4i", 0.2373, 0, 0.9201], ["Ga", "4i", 0.333, 0, 0.2284]], "relaxed_in": "r²SCAN", "before_relaxation": {"source": "a calculated one from the Open Quantum Materials Database", "space_group": "C2/m", "cell": {"a": 10.24, "b": 4.21, "c": 8.057, "beta": 101.8}, "sites": [["Ca", "4i", 0.3697, 0, 0.6169], ["La", "2a", 0, 0, 0], ["Co", "4i", 0.0779, 0, 0.6334], ["Co", "4i", 0.2403, 0, 0.9205], ["Ga", "4i", 0.3272, 0, 0.229]]}}, "values": {"formation_energy_eV_per_atom": -0.158, "energy_above_hull_meV_per_atom": 139, "cohesive_energy_eV_per_atom": 3.79, "band_gap_eV": 0.0, "states_at_fermi_level_per_eV_per_atom": 0.51, "unenhanced_sommerfeld_coefficient_mJ_per_K2_per_mol_of_atoms": 1.21, "density_g_per_cm3": 5.68, "volume_Å3_per_atom": 19.3, "magnetic_order": "ferromagnetic", "kind_of_order_is_decided_in_this_method": true, "net_moment_μB_per_formula_unit": 4.78, "dimensions_of_bonding": 3, "is_polar": false, "nearest_neighbours_Å": {"Co–Co": 2.41, "Co–Ga": 2.43, "La–Co": 2.73, "Ca–Ga": 3.02}, "neighbours": {"Ca": "4 Ga (1 at 3.02, 1 at 3.07 and 2 at 3.46 Å), 6 Co (2 at 3.03, 2 at 3.07 and 2 at 3.11 Å), 3 Ca (2 at 3.44 and 1 at 3.66 Å) and 2 La at 3.73 Å", "La": "8 Co (2 at 2.73, 2 at 3.22 and 4 at 3.42 Å, the nearest two 180° apart), 6 Ga (2 at 3.53 and 4 at 3.54 Å) and 4 Ca at 3.73 Å", "Co1": "2 Co at 2.41 and 2.46 Å, 2 Ga at 2.46 Å, 5 Ca (2 at 3.03, 2 at 3.07 and 1 at 3.11 Å) and 1 La at 3.22 Å", "Co2": "3 Ga (1 at 2.43 and 2 at 2.46 Å), 3 Co at 2.46 Å, 3 La (1 at 2.73 and 2 at 3.42 Å) and 1 Ca at 3.11 Å", "Ga": "5 Co (1 at 2.43 and 4 at 2.46 Å), 4 Ca (1 at 3.02, 1 at 3.07 and 2 at 3.46 Å) and 3 La (1 at 3.53 and 2 at 3.54 Å) [distorted icosahedron]"}, "lowest_mixture_of_other_formulas": [{"formula": "Co", "share_of_atoms": 0.444}, {"formula": "Ca28Ga11", "space_group": "Imm2", "share_of_atoms": 0.222, "formation_energy_eV_per_atom": -0.362, "structure_is_from": "the Materials Project"}, {"formula": "CaLaGa", "space_group": "P6_3/mmc", "share_of_atoms": 0.188, "formation_energy_eV_per_atom": -0.516, "structure_is_from": "Alexandria"}, {"formula": "LaGa2", "space_group": "P6/mmm", "share_of_atoms": 0.145, "formation_energy_eV_per_atom": -0.819, "structure_is_from": "the Materials Project"}], "energy_above_that_mixture_meV_per_atom": 139}, "notes_on_the_results": {"notes": ["The formation energy is relative to fcc Ca, double hcp La, ferromagnetic fcc Co (lower in r²SCAN than its usual form) and α-Ga."]}, "run_times": {"relaxation_and_ground_state": ["The learned potential PET-OMat, first guess at the structure, which DFT may not use (9 atoms): 12 s on 4 vCPUs (AMD EPYC).", "r²SCAN single point, 2 runs (9 atoms): 17 s (60 k-points, spin-polarised) and 20 s (240 k-points, light settings) on 4 vCPUs (AMD EPYC).", "r²SCAN single point, 27 runs (spin-polarised): from 9 s (9 atoms, 240 k-points, light settings) to 42 s (18 atoms, 144 k-points, light settings) on 16 vCPUs (AMD EPYC), summing to 10 min.", "r²SCAN relaxation, 3 runs (spin-polarised): from 31 s (9 atoms, 240 k-points, 6 steps) to 61 s (18 atoms, 120 k-points, 7 steps) on 16 vCPUs (AMD EPYC), summing to 2.0 min.", "r²SCAN single point with band energies (9 atoms, 576 k-points, bands at 369 k-points, spin-polarised): 49 s on 16 vCPUs (AMD EPYC).", "Together these used 3.6 vCPU-hours."]}}